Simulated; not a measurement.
{"formula": "Y2PdAu3Ge4", "space_group": "P-4m2", "property": "plasma frequency and Fermi velocity", "method": {"name": "r²SCAN", "program": "The DFT code and BoltzTraP2 26.3.1", "known_error": "In our tests on 28 metals, its plasma frequencies missed the measured ones by 13% in the median and were mostly too high, most of all in the magnets Fe and FeSn, at 1.7 and 2.6 times the measured."}, "notes": ["BoltzTraP2 interpolated the bands from 654 irreducible k-points. The sums over the Fermi surface are at 300 K, without spin–orbit coupling. The plasma frequency is Drude's, unscreened. All electrons are taken to have one mean free path λ, which isn't calculated. Correlations that make electrons heavier are left out."], "structure": {"cell": {"a": 4.2, "c": 11.084}, "sites": [["Y", "2g", 0, 0.5, 0.2301], ["Pd", "1a", 0, 0, 0], ["Au", "1b", 0.5, 0.5, 0], ["Au", "2g", 0, 0.5, 0.6453], ["Ge", "1c", 0.5, 0.5, 0.5], ["Ge", "1d", 0, 0, 0.5], ["Ge", "2g", 0, 0.5, 0.8679]], "relaxed_in": "r²SCAN", "starting_structure": "a calculated one from the Alexandria database"}, "values": {"plasma_frequency_eV": 3.81, "rms_fermi_velocity_1e5_m_per_s": 5.31, "resistivity_times_mean_free_path_1e-16_ohm_m2": 19.2, "lowest_plasma_frequency_eV": 2.9, "highest_plasma_frequency_eV": 4.19, "resistivity_times_mean_free_path_along_best_axis_1e-16_ohm_m2": 16.2, "resistivity_times_mean_free_path_along_worst_axis_1e-16_ohm_m2": 30.4}, "ground_state": {"method": "r²SCAN", "program": "dft", "energy_above_hull_meV_per_atom": 80, "magnetic_order": "none"}, "notes_on_the_results": {"notes": ["The plasma frequency is 4.19 eV in the ab plane and 2.90 along c, with a root mean square of 3.81. On their own k-mesh, these sums have 0.38 states per eV and atom at the Fermi level.", "The resistivity times λ is 16.2 × 10⁻¹⁶ Ω m² in the ab plane and 30.4 along c, with a harmonic mean of 19.2."]}, "run_times": {"this_property": ["r²SCAN single point with band energies (10 atoms, 256 k-points, bands at 50 k-points): 27 s on 4 vCPUs (AMD EPYC).", "r²SCAN single point with band energies, 6 runs (10 atoms, 256 k-points): from 17 s (bands at 105 k-points) to 38 s (bands at 320 k-points) on 16 vCPUs (AMD EPYC), summing to 2.7 min.", "BoltzTraP2, band interpolation and Boltzmann transport, 4 runs (10 atoms): from 3 s (4 bands, 50 irreducible k-points) to 7 s (5 bands, 654 irreducible k-points) on 4 vCPUs (Intel Xeon), summing to 20 s.", "Together these used 46 vCPU-minutes."]}}